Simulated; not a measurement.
{"formula": "Ta5WAs2", "space_group": "Immm", "property": "electric field gradients and quadrupole couplings", "method": {"name": "r²SCAN", "program": "dft", "known_error": "In our tests on 74 crystals, 83 quadrupole couplings of various elements lay typically 10% from the measured ones, and within 25% four times in five, though small ones can be far off."}, "notes": ["The gradients are for atoms at rest. Vzz is the tensor's principal value of largest size. A coupling is the size of eQVzz/h, for the isotope's tabulated quadrupole moment Q (Stone, IAEA, INDC(NDS)-0833, 2021). A site's number counts its element's sites in the structure's order.", "Spin–orbit coupling is left out, which can move the gradients at and beside Ta and W. In our tests it moved some heavy elements' by next to nothing, and Bi's in Bi₂Se₃ by over half.", "We haven't compared a gradient at W with measurement, so the known error doesn't cover it."], "caution": "Some of these results are doubtful; see the notes after them.", "structure": {"cell": {"a": 3.315, "b": 6.607, "c": 12.9}, "sites": [["Ta", "2a", 0, 0, 0], ["Ta", "8l", 0, 0.2369, 0.376], ["W", "2d", 0.5, 0, 0.5], ["As", "4i", 0, 0, 0.212]], "relaxed_in": "r²SCAN", "starting_structure": "a calculated one from the Alexandria database"}, "values": {"sites": {"Ta1": {"Vzz_1e21_V_per_m2": 24.7, "asymmetry": 0.06, "isotope": "181Ta", "quadrupole_coupling_size_MHz": 1892, "highest_NQR_line_MHz": 405}, "Ta2": {"Vzz_1e21_V_per_m2": -9.23, "asymmetry": 0.63, "isotope": "181Ta", "quadrupole_coupling_size_MHz": 707, "highest_NQR_line_MHz": 145}, "W": {"Vzz_1e21_V_per_m2": -5.45, "asymmetry": 0.12}, "As": {"Vzz_1e21_V_per_m2": -1.84, "asymmetry": 0.25, "Vzz_axis": "along b", "isotope": "75As", "quadrupole_coupling_size_MHz": 13.8, "highest_NQR_line_MHz": 6.98}}}, "ground_state": {"method": "r²SCAN", "program": "dft", "energy_above_hull_meV_per_atom": 99, "magnetic_order": "none"}, "notes_on_the_results": {"notes": ["By Löwdin's projections, As's p orbital along the axis of Vzz holds 1.30 electrons, and the two across it 1.23 each on average. These counts move charge from anions to cations, so they compare only between sites with like neighbours, and to about 0.03 electron. In our tests an imbalance of under 0.2 electron followed the gradient poorly.", "At Ta1, Ta2 and W, a coarser mesh of k-points may change the gradient by up to a quarter, or by 0.04 × 10²¹ V/m² where it is small."]}, "run_times": {"this_property": ["r²SCAN single point with electric field gradients, 2 runs (8 atoms): 8 s (1,536 k-points) and 35 s (3,000 k-points) on 16 vCPUs.", "r²SCAN single point (8 atoms, 648 k-points): 41 s on 4 vCPUs (Intel Xeon).", "Together these used 14 vCPU-minutes."]}}